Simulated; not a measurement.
{"formula": "AgIn2", "space_group": "I4/mcm", "property": "lattice thermal conductivity", "of": {"temperature_K": 300}, "method": {"name": "the phonons' Boltzmann equation with three-phonon, four-phonon and isotope scattering but none by electrons, and wave-like tunnelling between branches, on forces from r²SCAN", "program": "The DFT code, phono3py 4.13 and FourPhonon 1.3, with our own scripts for the force constants", "known_error": "In our tests near 300 K, some in PBEsol, crystals that were too anharmonic for this method or had imaginary modes came out at 0.3 to 4 times the measured value."}, "notes": ["In r²SCAN the crystal has no gap, or one of under 0.1 eV. Heat that electrons carry, which is most of a good metal's, is left out, and so is their scattering of phonons. In our test, InAs, InSb and black phosphorus, whose calculated gaps are under 0.1 eV, came within 13% of their measured conductivities. Cu, TiC and θ-TaN came within 15% of the lattice's part in published calculations that have that scattering, but W was 4 times as high. Al was about 2 to 3.5 times as high as published even without it. TiN, HfN, TaC and NbC, which were checked for their high values, were 4 to 9 times as high as published lattice parts.", "The supercells' electrons are smeared by 0.2 eV, which weakens any anomaly that comes from the Fermi surface.", "Wavevectors q are in the reciprocal axes of the conventional cell.", "The remaining notes are on the crystal's structure and ground state.", "A real form can lie above another if it is made at high pressure or temperature. DFT can also misrank two forms, as r²SCAN puts rutile above anatase, and hcp Co above bcc."], "caution": "Some of these results are doubtful; see the notes after them.", "values": {"conductivity_W_per_m_K": null}, "structure": {"cell": {"a": 6.895, "c": 5.658}, "sites": [["Ag", "4a", 0, 0, 0.25], ["In", "8h", 0.1548, 0.6548, 0]], "relaxed_in": "r²SCAN", "starting_structure": "a measured one from the Crystallography Open Database"}, "ground_state": {"method": "r²SCAN", "program": "dft", "energy_above_hull_meV_per_atom": 19, "magnetic_order": "none"}, "notes_on_the_results": {"notes": ["The conductivity isn't settled, since in displacements as large as thermal motion's at 300 K the cubic forces are 32.1% of the harmonic ones, and we trust force constants of the lattice at rest only up to 30%. The fitted force constants give no imaginary phonon.", "Its phonons' widths are on average 10.4% of their frequencies, where we trust this perturbation theory only up to 8%. The solution itself came to 0.77 W/(m K), as a mean over directions. That and the figures below may be far off, and count as no values. In our tests, crystals that were too anharmonic mostly came out at 0.4 to 0.9 times their measured conductivities, but CuI at 4 times. The force constants were fitted to the forces in 108 randomly displaced supercells, without the long-range forces of Born charges, which need a gap.", "By direction, the solution came to 0.73 W/(m K) in the plane of a and b, and 0.86 along c.", "The heat capacity is 1.82 MJ/(m³ K). In displacements as large as classical thermal motion's, the cubic forces are 32% of the harmonic ones. The strongest bonds set that figure, which says little of a loosely held atom. Over all the modes, most of which carry little heat, the phonons' widths are on average 10.4% of their frequencies. Four-phonon collisions make 25% of the scattering of those that carry the heat.", "Half of the heat is carried by phonons below 24 cm⁻¹, and nine tenths below 88, in a spectrum that reaches 170. Half is carried by free paths of over 15 nm, in modes that hold 0.36% of the heat capacity. Half is carried by phonons that are faster than 1.4 km/s, and half by those that live longer than 9.8 ps. These medians follow whichever modes still carry the heat, so more scattering can raise them.", "By frequency, in steps of 20 cm⁻¹ from zero, the shares of the heat are 40, 31, 10, 8, 4 and 3%, with 4% above 120. By branch, counted from the lowest at each wavevector, the first 6 carry 16, 25, 33, 1, 2 and 2%, and the other 12 together 21%.", "These are the 8 modes with the largest shares of the heat on this mesh of 2,106 wavevectors, each with its number of equivalent wavevectors, its frequency, speed and lifetime, and their joint share: branch 3 at q = (1/9, 0, 0), ×4, 19 cm⁻¹, 3.4 km/s, 50 ps, 10.4%; branch 3 at q = (0, 0, 1/13), ×2, 16 cm⁻¹, 3.5 km/s, 58 ps, 5.3%; branch 3 at q = (1/9, 0, 1/13), ×8, 24 cm⁻¹, 3.2 km/s, 18 ps, 5.3%; branch 2 at q = (1/9, 0, 1/13), ×8, 12 cm⁻¹, 1.6 km/s, 59 ps, 4.5%; branch 3 at q = (1/9, 1/9, 0), ×4, 26 cm⁻¹, 3.2 km/s, 17 ps, 2.7%; branch 3 at q = (1/9, 1/9, 1/13), ×8, 29 cm⁻¹, 3.1 km/s, 9.6 ps, 2.4%; branch 2 at q = (1/9, 1/9, 0), ×4, 11 cm⁻¹, 1.4 km/s, 74 ps, 2.3%; branch 1 at q = (1/9, 0, 1/13), ×8, 10 cm⁻¹, 1.4 km/s, 30 ps, 1.7%. The modes nearest Γ also stand for the longer waves that the mesh misses, so their shares, and those of the lowest frequencies, depend on the mesh. The four-phonon rates are sampled at random, so the lifetime and share of a mode that is scattered mostly that way can be far off.", "It would be 31% higher without four-phonon scattering, the same with one isotope of each element, and the same by relaxation times, which treat every collision as resisting the flow. Tunnelling between modes gives 19% of it, or 0.14 W/(m K), which is left out of the shares of the heat above. Tunnelling isn't calculated again for any figure in grains, with one isotope or without four-phonon scattering. Our own correction for the longest sound waves, which phono3py's mesh samples poorly, gives 13% of the conductivity. In grains of 100 nm, whose walls scatter every phonon, it is 0.60 W/(m K), or 78% as much.", "At 300 K its phonons are strongly damped. Heat then also shifts their frequencies, which is left out, and can change the value by a third or more.", "A separate calculation of its harmonic spectrum, by frozen waves, found no imaginary mode at its own wavevectors.", "The remaining notes are on the crystal's structure and ground state.", "The crystal lies 19 meV per atom above another structure of this formula, one built by analogy with a form of AuIn₂, in space group Fm-3m."]}, "run_times": {"this_property": ["Drawing of randomly displaced supercells: 1 s on 4 vCPUs (AMD EPYC).", "r²SCAN single point, 112 runs: from 8 s (18 atoms, 45 k-points) to 41 s (30 atoms, 72 k-points) on 16 vCPUs (AMD EPYC), summing to 49 min.", "phono3py and FourPhonon, phonon Boltzmann transport with three-phonon scattering and randomly sampled four-phonon processes, after a fit of force constants to given forces (6 atoms, 2,106 three-phonon q-points): 2.5 min on 16 vCPUs (Intel Xeon).", "Together these used 14 vCPU-hours."]}}